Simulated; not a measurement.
{"formula": "MgGeN2", "space_group": "I-42d", "property": "Seebeck coefficient against doping and temperature", "of": {"carriers": "electrons"}, "method": {"name": "Boltzmann equation at a constant relaxation time, on HSE06's bands with spin–orbit coupling, as our own script fitted them to its levels and r²SCAN's", "program": "The DFT code and BoltzTraP2 26.3.1", "known_error": "In our only tests with gaps over 1 eV in r²SCAN, on three oxides and TiCoSb, whose gaps reach 2.2 eV, it fell short of all 14 measured coefficients, typically by a third."}, "notes": ["BoltzTraP2 interpolated the bands from 183 k-points that symmetry leaves distinct, and misses further points near the edges by about 1 meV.", "Each mass is that of one parabolic band with as many electrons and the same conductivity or Seebeck coefficient.", "The values without an axis are for grains of all orientations side by side.", "While one sign of carrier conducts, the coefficient depends on how the relaxation time changes with energy, and not on its length. The second set of values has scattering in proportion to the density of states, which in doped crystals missed measurements by more, nearly always falling short, and sometimes had the wrong sign.", "The highest power factor is sought among the dopings of 10¹⁷ to 10²¹ per cm³ that give the coefficient the carriers' own sign, and leave the Fermi level within 0.5 eV of the gap.", "Doping only moves the Fermi level in the static crystal's bands, which is crude at 10²¹ per cm³. Phonon drag and polarons are left out, and whether the crystal can be so doped or so heated isn't calculated.", "The remaining notes are on the crystal's structure and ground state.", "The gap in r²SCAN is typically 20 to 30% too narrow, by our tests."], "caution": "Some of these results are doubtful; see the notes after them.", "values": {"net_doping_per_cm3": [1e+18, 1e+19, 1e+20, 1e+21], "seebeck_coefficient_microvolt_per_K": {"300 K": [-318, -140, -37, null], "600 K": [-408, -218, -73, null], "900 K": [-463, -269, -106, null]}, "seebeck_coefficient_with_scattering_by_density_of_states_microvolt_per_K": {"300 K": [-269, -102, -20, null], "600 K": [-358, -171, -41, null], "900 K": [-410, -218, -62, null]}, "seebeck_coefficient_by_axis_microvolt_per_K": {"a": {"300 K": [-318, -140, -37, null], "600 K": [-408, -218, -73, null], "900 K": [-463, -269, -106, null]}, "c": {"300 K": [-318, -139, -37, null], "600 K": [-408, -217, -73, null], "900 K": [-462, -268, -106, null]}}, "conductivity_over_relaxation_time_1e18_per_ohm_m_s": {"300 K": [0.11, 1.1, 9.5, null], "600 K": [0.1, 1.0, 9.3, null], "900 K": [0.1, 0.99, 9.1, null]}, "conductivity_over_relaxation_time_by_axis_1e18_per_ohm_m_s": {"a": {"300 K": [0.1, 1.0, 9.2, null], "600 K": [0.1, 1.0, 9.0, null], "900 K": [0.097, 0.96, 8.8, null]}, "c": {"300 K": [0.12, 1.1, 10, null], "600 K": [0.11, 1.1, 9.9, null], "900 K": [0.11, 1.1, 9.7, null]}}, "fermi_level_above_the_conduction_band_bottom_eV": {"300 K": [-0.03, 0.06, 0.29, null], "600 K": [-0.11, 0.02, 0.28, null], "900 K": [-0.22, -0.03, 0.26, null]}, "conductivity_mass_in_electron_masses": {"300 K": [0.26, 0.27, 0.3, null], "600 K": [0.27, 0.27, 0.3, null], "900 K": [0.28, 0.28, 0.31, null]}, "seebeck_mass_in_electron_masses": {"300 K": [0.25, 0.26, 0.27, null], "600 K": [0.26, 0.26, 0.27, null], "900 K": [0.26, 0.26, 0.28, null]}, "highest_power_factor_over_relaxation_time_1e10_W_per_m_K2_s": {"300 K": 2.1, "600 K": 5.7, "900 K": 10}, "doping_at_that_power_factor_per_cm3": {"300 K": 1e+19, "600 K": 3e+19, "900 K": 6e+19}, "seebeck_coefficient_at_that_power_factor_microvolt_per_K": {"300 K": -130, "600 K": -134, "900 K": -132}, "gap_of_these_bands_eV": 3.96}, "structure": {"cell": {"a": 4.681, "c": 8.559}, "sites": [["Mg", "4a", 0, 0, 0], ["Ge", "4b", 0, 0, 0.5], ["N", "8d", 0.2889, 0.25, 0.125]], "relaxed_in": "r²SCAN", "starting_structure": "a calculated one from the Alexandria database"}, "ground_state": {"method": "r²SCAN", "program": "dft", "energy_above_hull_meV_per_atom": 27, "magnetic_order": "none"}, "notes_on_the_results": {"notes": ["The bands are r²SCAN's, corrected by a fit to HSE06's own levels at 48 k-points. Near the edges the fit misses a point that is left out of it by about 1 meV, on average.", "The bands have a gap of 3.96 eV, against a gap of 3.19 eV in r²SCAN with spin–orbit coupling.", "Within 0.3 eV of their bottom, the conduction bands have minima at Γ (one valley).", "A null Seebeck coefficient at one doping is where the Fermi level would lie over 0.5 eV beyond the gap, which wasn't calculated.", "The remaining notes are on the crystal's structure and ground state.", "The crystal lies 27 meV per atom above another structure of this formula, one from the Materials Project in space group Pna2_1."]}, "run_times": {"this_property": ["r²SCAN+SOC single point with band energies, 3 runs (8 atoms, 5×5×5 k-mesh): from 10 s (bands at 50 k-points) to 12 s (bands at 104 k-points) on 16 vCPUs (AMD EPYC), summing to 32 s.", "r²SCAN+SOC single point with band energies, 2 runs (8 atoms, 5×5×5 k-mesh): 12 s (bands at 4 k-points) and 14 s (bands at 12 k-points) on 4 vCPUs (AMD EPYC).", "Gaussian-process model of a hybrid's correction to the bands, 3 runs: 1 to 2 s each on 4 vCPUs (AMD EPYC), summing to 5 s.", "HSE06+SOC single point with band energies, 2 runs (8 atoms, 75 k-points, light settings): 58 s (bands at 20 k-points) and 65 s (bands at 16 k-points) on 16 vCPUs (AMD EPYC).", "BoltzTraP2, band interpolation and Boltzmann transport (8 atoms, 12 bands, 183 irreducible k-points): 12 s on 4 vCPUs (AMD EPYC).", "BoltzTraP2, band interpolation and search for valleys (8 atoms, 12 bands, 183 irreducible k-points): 5 s on 4 vCPUs (AMD EPYC).", "Together these used 45 vCPU-minutes."]}}